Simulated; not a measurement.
{"material": "amorphous SiO₂/largely crystalline HfO₂ with an oxide layer of 75% Th and 25% Al", "family": "dipole layers between amorphous silica and largely crystalline hafnia", "design": {"dopant": "Th", "codopant": "Al", "share": 25}, "added_cations_1e14_per_cm2": {"Al": 1.81, "Th": 5.44}, "method": "Learned potentials made this structure. NEP89 quenched the two films, and PET-MAD relaxed them, and then, with every mass set to 25 u, melted the middle of the stack at 5000 K, held it at 3200 K for 4.5 ps, cooled it to 1400 K in 9 ps and then to 100 K, and relaxed it. r²SCAN at 500 eV (PAW, Γ point, dipole correction) then relaxed it for up to 12 steps, towards 0.12 eV/Å. Atoms tagged 0 stayed where the potentials put them, and those tagged 2 moved as one body. The undoped stacks' and crystalline oxides' values were calculated beforehand in the DFT code, with the same PAW files. A threshold shift is the vacuum step of a blank, which is the same stack with a layer of HfO₂, less this stack's.", "check_against_measurements": "This method missed its check: for six elements, differences between mean shifts were 0.32 V off, where 0.25 was allowed and predicting no change gives 0.44. That supports a large change's direction, and not its size. The other quantities are unchecked. Measured with Al alone, in other stacks: +40 mV for each 10¹⁴/cm² (Suarez-Segovia et al., IEEE Electron Device Letters), and +0.12 V for 0.56 nm of its oxide (Zheng et al., IEEE Transactions on Electron Devices, 2022). No measured shift was compared for Th.", "limits": "There is no silicon channel, gate metal or fixed charge, and the layer was put at the interface by hand. The potentials have no explicit long-range electrostatics. PET-MAD's energies favour large dipoles more than r²SCAN's do, so it probably exaggerates differences between layers. The slab's free faces can set its gap. The melt's height is fixed by an assumed volume for each oxide, which the added thickness mostly repeats.", "note": "This is one small glass. Its step scatters from glass to glass by 0.6 to 1.2 V, depending on the layer, so only the mean of many is a prediction. A state's shares are as the DFT code divides it among the atoms, and another division would give other shares.", "zero_of_the_shifts": "The blank only adds HfO₂ to HfO₂, which should shift nothing, yet its vacuum step lies 0.26 ± 0.05 V from that of the stack with no layer, for an unknown cause. So the zero of these shifts is unsure by about that much, and those from the blank were mostly more negative than the measured ones. This layer's mean shift is negative from the blank and positive from the stack with no layer, so the calculation doesn't show which way it moves a threshold.", "threshold_shift_of_all_cells_V": {"mean": -0.252, "standard_error": 0.064, "cells": 127, "mean_from_the_stack_with_no_layer": 0.019}, "r2SCAN": {"vacuum_step_hafnia_less_silica_eV": -3.353, "slab_gap_eV": 1.581, "highest_filled_state_shares": {"O": 0.93, "Si": 0.07, "Hf": 0.0, "Th": 0.0, "Al": 0.0}, "lowest_empty_state_shares": {"O": 0.39, "Si": 0.0, "Hf": 0.61, "Th": 0.0, "Al": 0.0}, "threshold_shift_V": 2.251, "largest_force_left_eV_per_angstrom": 0.094, "dopants": {"Al": {"effective_coordination_number": 3.91, "oxygen_bond_angstrom": 1.787, "share_of_its_oxygens_on_Si": 0.62, "share_of_its_oxygens_on_Hf": 0.38}, "Th": {"effective_coordination_number": 5.48, "oxygen_bond_angstrom": 2.331, "share_of_its_oxygens_on_Si": 0.39, "share_of_its_oxygens_on_Hf": 0.57}}, "Si_O_Si_bridges": 40, "oxygens_on_one_Si": 16, "O_O_bonds": 0}, "structure_from_the_learned_potentials": {"cell_angstrom": [10.5, 10.5, 29.0], "elements": "O Si O Si O O Si Si O Si O Si O O O O Si O O O O Si Si O O O Si O O O O O Si O O O O Si O O O O Si O O Si Si Si O O O Si O O Si O O O O O O Si Si O O O O O Si Si Si Si O O O O O Hf O Hf O Hf O O O O Hf O O O Hf O O O Hf Hf O O O O O Hf O O O Hf O O O O O Hf Hf Hf Hf Hf Hf O O Hf O O O O Hf Hf O Hf O O Hf O Hf O O O O Hf Hf Hf O O O O O O O O Th O Th O O O Th O Al Al O Th O Th Th O O O O", "tags": "11000111100000111010100001100110101010001001010000001100100111111111110012121112111122121221121111122122122212211212212221221212222211112212121111111111111111111111111", "positions_angstrom": [[4.859, 3.124, 15.967], [7.394, 3.672, 10.577], [5.775, 4.204, 5.338], [0.482, 7.724, 5.981], [7.397, 4.171, 7.347], [2.915, 3.934, 9.823], [5.632, 8.989, 10.895], [9.748, 7.841, 13.683], [6.5, 3.465, 11.896], [7.151, 4.893, 5.901], [1.87, 5.605, 8.216], [2.647, 4.184, 8.227], [4.549, 8.046, 6.239], [10.038, 4.964, 7.212], [6.942, 2.637, 9.428], [7.13, 5.182, 10.07], [6.574, 6.578, 9.519], [0.224, 9.252, 5.436], [7.85, 7.537, 9.221], [6.677, 8.81, 7.352], [2.756, 2.545, 11.92], [1.114, 0.074, 5.889], [10.056, 5.0, 5.581], [2.691, 8.866, 8.142], [0.391, 0.531, 7.257], [3.751, 4.9, 12.402], [2.636, 4.112, 11.41], [0.072, 7.45, 7.556], [1.223, 1.496, 5.108], [10.344, 6.067, 9.798], [0.45, 1.618, 11.751], [8.544, 4.627, 5.077], [3.321, 10.097, 9.115], [0.797, 4.043, 5.101], [2.49, 6.069, 14.485], [3.434, 2.932, 5.392], [6.66, 9.756, 9.872], [5.918, 7.465, 6.87], [4.088, 4.281, 7.491], [10.306, 6.548, 5.099], [2.372, 10.374, 12.505], [8.363, 1.619, 7.442], [0.286, 5.98, 8.237], [1.334, 5.062, 11.662], [2.669, 10.062, 5.942], [0.586, 6.474, 11.196], [9.507, 0.617, 8.065], [7.537, 9.067, 8.697], [5.611, 6.534, 8.162], [2.092, 7.518, 5.929], [8.942, 9.605, 8.169], [4.738, 3.371, 6.295], [8.946, 3.279, 10.942], [9.738, 1.146, 9.569], [7.131, 2.637, 7.832], [1.788, 3.089, 7.354], [8.455, 0.897, 11.961], [5.706, 2.26, 7.065], [6.842, 6.506, 5.933], [10.006, 6.927, 12.359], [3.999, 9.234, 10.522], [9.5, 1.735, 11.041], [3.725, 6.27, 13.445], [5.777, 7.368, 10.716], [3.671, 7.727, 12.838], [2.199, 0.471, 10.017], [5.948, 9.556, 12.361], [4.415, 0.424, 8.435], [1.98, 1.112, 11.514], [8.416, 3.667, 15.32], [1.808, 2.898, 5.717], [3.081, 8.616, 6.577], [5.243, 1.389, 13.882], [1.978, 8.985, 23.919], [8.982, 5.37, 20.294], [5.479, 8.983, 23.915], [9.178, 7.798, 19.564], [0.3, 6.624, 19.669], [0.928, 7.477, 17.726], [3.729, 2.586, 23.481], [7.18, 0.26, 18.152], [2.017, 3.886, 18.589], [1.898, 2.532, 20.11], [8.288, 8.594, 13.696], [3.732, 4.055, 22.091], [7.231, 4.054, 22.1], [3.654, 1.339, 19.733], [1.987, 6.542, 23.864], [8.782, 3.104, 16.823], [0.228, 4.058, 22.103], [7.228, 2.581, 23.486], [6.761, 8.498, 19.272], [7.959, 8.55, 16.8], [8.978, 6.541, 23.871], [3.538, 6.707, 19.778], [0.275, 1.244, 19.733], [5.464, 0.581, 20.277], [3.914, 8.32, 18.632], [1.846, 7.874, 20.01], [1.982, 3.734, 23.911], [7.233, 1.329, 21.9], [5.602, 9.117, 17.721], [3.737, 6.583, 21.905], [0.221, 1.332, 21.905], [9.983, 3.983, 14.922], [5.481, 5.172, 22.388], [0.226, 9.304, 22.106], [7.232, 6.582, 21.909], [3.344, 5.531, 18.123], [3.727, 9.303, 22.099], [8.977, 3.733, 23.919], [8.778, 4.054, 18.636], [0.374, 2.392, 15.987], [3.73, 7.834, 23.492], [2.003, 9.182, 18.256], [0.228, 7.837, 23.499], [8.979, 5.174, 22.395], [9.143, 2.529, 19.841], [5.48, 1.29, 23.851], [7.229, 7.834, 23.495], [3.728, 1.328, 21.9], [8.903, 0.093, 20.238], [7.231, 9.301, 22.101], [5.48, 6.539, 23.865], [8.71, 9.398, 18.423], [0.227, 2.586, 23.489], [1.776, 3.946, 16.48], [5.48, 10.417, 22.382], [0.231, 6.584, 21.914], [8.977, 8.985, 23.923], [1.977, 10.421, 22.388], [5.476, 3.731, 23.912], [7.346, 6.71, 19.816], [0.121, 10.134, 18.369], [3.908, 3.006, 18.618], [7.533, 5.605, 18.129], [1.977, 1.294, 23.856], [8.977, 10.421, 22.389], [7.27, 1.424, 19.774], [1.982, 5.174, 22.389], [1.958, 5.303, 20.226], [8.975, 1.29, 23.862], [0.13, 5.031, 18.285], [5.627, 9.741, 15.753], [9.977, 0.66, 15.478], [1.858, 1.366, 15.018], [2.076, 0.023, 20.039], [0.465, 8.82, 14.072], [7.027, 7.242, 15.291], [3.98, 0.245, 17.958], [0.926, 5.967, 15.946], [2.112, 9.626, 16.266], [1.585, 7.719, 11.061], [5.623, 7.15, 16.97], [5.395, 4.599, 17.624], [7.679, 2.554, 14.417], [0.919, 10.214, 15.047], [2.745, 8.768, 11.818], [5.166, 6.012, 14.189], [3.983, 0.891, 15.664], [0.674, 2.254, 17.978], [5.6, 3.655, 13.811], [7.293, 0.255, 13.633], [6.805, 3.192, 18.909], [5.452, 5.801, 20.042], [9.511, 6.781, 14.942], [7.292, 4.857, 15.387]]}, "structure_after_r2SCAN": {"cell_angstrom": [10.5, 10.5, 29.0], "elements": "O Si O Si O O Si Si O Si O Si O O O O Si O O O O Si Si O O O Si O O O O O Si O O O O Si O O O O Si O O Si Si Si O O O Si O O Si O O O O O O Si Si O O O O O Si Si Si Si O O O O O Hf O Hf O Hf O O O O Hf O O O Hf O O O Hf Hf O O O O O Hf O O O Hf O O O O O Hf Hf Hf Hf Hf Hf O O Hf O O O O Hf Hf O Hf O O Hf O Hf O O O O Hf Hf Hf O O O O O O O O Th O Th O O O Th O Al Al O Th O Th Th O O O O", "tags": "11000111100000111010100001100110101010001001010000001100100111111111110012121112111122121221121111122122122212211212212221221212222211112212121111111111111111111111111", "positions_angstrom": [[4.381, 2.572, 15.668], [7.383, 3.633, 10.586], [5.775, 4.204, 5.338], [0.482, 7.724, 5.981], [7.397, 4.171, 7.347], [2.82, 3.757, 9.786], [5.551, 8.817, 10.839], [9.356, 7.373, 13.517], [6.346, 3.571, 11.817], [7.151, 4.893, 5.901], [1.87, 5.605, 8.216], [2.647, 4.184, 8.227], [4.549, 8.046, 6.239], [10.038, 4.964, 7.212], [6.949, 2.601, 9.429], [7.274, 5.135, 9.999], [6.63, 6.514, 9.481], [0.224, 9.252, 5.436], [7.865, 7.53, 9.206], [6.677, 8.81, 7.352], [2.614, 2.279, 11.907], [1.114, 0.074, 5.889], [10.056, 5.0, 5.581], [2.691, 8.866, 8.142], [0.391, 0.531, 7.257], [3.475, 4.676, 12.272], [2.406, 3.831, 11.324], [0.072, 7.45, 7.556], [1.223, 1.496, 5.108], [10.246, 5.937, 9.74], [0.298, 1.314, 11.9], [8.544, 4.627, 5.077], [3.225, 10.024, 9.208], [0.797, 4.043, 5.101], [2.029, 5.748, 14.259], [3.434, 2.932, 5.392], [6.564, 9.654, 9.859], [5.918, 7.465, 6.87], [4.088, 4.281, 7.491], [10.306, 6.548, 5.099], [2.327, 10.083, 12.612], [8.363, 1.619, 7.442], [0.286, 5.98, 8.237], [1.041, 4.658, 11.57], [2.669, 10.062, 5.942], [0.417, 6.152, 11.189], [9.507, 0.617, 8.065], [7.537, 9.067, 8.697], [5.611, 6.534, 8.162], [2.092, 7.518, 5.929], [8.942, 9.605, 8.169], [4.738, 3.371, 6.295], [8.848, 3.098, 11.116], [9.749, 1.151, 9.572], [7.131, 2.637, 7.832], [1.788, 3.089, 7.354], [8.328, 0.582, 11.842], [5.706, 2.26, 7.065], [6.842, 6.506, 5.933], [9.703, 6.472, 12.225], [3.899, 8.992, 10.522], [9.391, 1.543, 11.086], [3.382, 5.933, 13.403], [5.782, 7.207, 10.701], [3.591, 7.44, 12.925], [1.962, 0.114, 10.152], [5.802, 9.304, 12.33], [4.247, 0.563, 8.766], [1.818, 0.807, 11.611], [8.005, 3.287, 15.01], [1.808, 2.898, 5.717], [3.081, 8.616, 6.577], [5.002, 0.91, 13.708], [1.47, 8.35, 23.611], [8.47, 4.736, 20.003], [4.97, 8.348, 23.607], [8.666, 7.17, 19.319], [-0.21, 6.008, 19.386], [0.36, 6.916, 17.499], [3.22, 1.951, 23.173], [6.711, -0.34, 17.857], [1.519, 3.285, 18.296], [1.391, 1.905, 19.794], [7.906, 8.109, 13.481], [3.223, 3.42, 21.782], [6.722, 3.419, 21.792], [3.167, 0.735, 19.392], [1.478, 5.907, 23.556], [8.325, 2.61, 16.479], [-0.281, 3.423, 21.795], [6.719, 1.946, 23.178], [6.291, 7.913, 19.019], [7.567, 7.985, 16.518], [8.469, 5.906, 23.563], [3.031, 6.104, 19.472], [-0.236, 0.651, 19.425], [4.957, -0.066, 19.965], [3.391, 7.768, 18.4], [1.338, 7.245, 19.755], [1.473, 3.099, 23.603], [6.724, 0.694, 21.592], [5.082, 8.569, 17.512], [3.228, 5.948, 21.597], [-0.288, 0.697, 21.597], [9.584, 3.565, 14.65], [4.972, 4.537, 22.08], [-0.283, 8.669, 21.798], [6.723, 5.947, 21.601], [2.81, 4.978, 17.803], [3.218, 8.668, 21.791], [8.468, 3.098, 23.611], [8.287, 3.438, 18.341], [-0.106, 1.917, 15.703], [3.221, 7.199, 23.184], [1.473, 8.575, 17.997], [-0.28, 7.202, 23.191], [8.47, 4.538, 22.087], [8.626, 1.912, 19.557], [4.971, 0.654, 23.543], [6.72, 7.199, 23.187], [3.219, 0.693, 21.592], [8.398, -0.517, 19.959], [6.722, 8.666, 21.793], [4.971, 5.904, 23.557], [8.221, 8.771, 18.172], [-0.282, 1.95, 23.181], [1.316, 3.368, 16.193], [4.971, 9.782, 22.074], [-0.278, 5.949, 21.606], [8.468, 8.35, 23.615], [1.468, 9.786, 22.08], [4.967, 3.096, 23.604], [6.832, 6.094, 19.504], [-0.387, 9.568, 18.077], [3.42, 2.46, 18.371], [7.033, 4.972, 17.86], [1.468, 0.658, 23.548], [8.468, 9.786, 22.081], [6.765, 0.818, 19.464], [1.473, 4.539, 22.081], [1.462, 4.675, 19.934], [8.466, 0.655, 23.554], [-0.365, 4.445, 17.99], [5.164, 9.102, 15.537], [9.434, 0.174, 15.118], [1.374, 0.82, 14.866], [1.582, -0.585, 19.739], [0.05, 8.394, 13.837], [6.501, 6.824, 15.001], [3.523, -0.287, 17.62], [0.466, 5.44, 15.71], [1.606, 9.035, 16.038], [1.494, 7.342, 11.234], [5.189, 6.629, 16.8], [4.886, 4.01, 17.279], [7.311, 2.184, 14.082], [0.433, 9.722, 14.872], [2.688, 8.466, 11.822], [4.674, 5.445, 14.273], [3.571, 0.249, 15.237], [0.107, 1.71, 17.692], [5.152, 3.149, 13.507], [7.237, -0.102, 13.563], [6.323, 2.56, 18.563], [4.935, 5.188, 19.748], [9.104, 6.32, 14.762], [6.869, 4.434, 15.112]]}, "run_times": ["melt and quench of 2 cells with the learned potential PET-MAD, 64 runs (167 atoms): 3,600 to 5,682 s each on 4 vCPUs (AMD EPYC).", "r²SCAN relaxation, 127 runs (167 atoms): 162 to 1,112 s each on 16 vCPUs (AMD EPYC, Intel Xeon).", "HSE06 single point, 4 runs (167 atoms): 688 to 862 s each on 16 vCPUs (AMD EPYC, Intel Xeon)."]}